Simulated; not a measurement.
{"material": "amorphous Ge₁₀As₅Se₄₅Te₄₀", "nominal_atomic_percent": {"As": 5.0, "Ge": 10.0, "Se": 45.0, "Te": 40.0}, "how_its_cells_were_made": "A learned potential (a NEP) cooled 6 melts of about 100 atoms (starting temperature 1200 K) at 0.7 K/ps, under 0.3 GPa, and another, PET-MAD, annealed them. VASP, in r²SCAN+rVV10 without spin, then relaxed each glass's atoms and volume at 0 K. The melts were cooled under a load, which was chosen to bring six trial glasses near their measured densities. So fast a quench leaves more disorder than a real glass has, and the composition may really crystallise or unmix.", "cell": "Number 4 of 6. One cell's values scatter about the glass's.", "atoms_in_the_cell": {"As": 6, "Ge": 10, "Se": 45, "Te": 40}, "structure": {"method": "A learned potential's quench, last relaxed in r²SCAN+rVV10 by our DFT code.", "cubic_cell_side_angstrom": 14.93, "positions_angstrom": {"As": [[8.13, 4.41, 14.82], [12.6, 9.77, 5.4], [4.29, 13.98, 4.94], [9.39, 4.31, 10.32], [1.41, 10.12, 3.65], [6.79, 7.5, 1.12]], "Ge": [[12.73, 4.23, 6.82], [6.41, 2.8, 9.01], [6.87, 14.58, 2.41], [11.04, 6.13, 4.41], [5.18, 7.68, 5.6], [9.03, 1.03, 14.83], [6.28, 14.55, 7.85], [6.56, 10.08, 13.39], [3.3, 4.11, 10.2], [3.12, 11.69, 14.01]], "Se": [[6.73, 0.61, 0.21], [9.68, 6.51, 11.29], [7.83, 2.75, 7.06], [2.84, 7.95, 5.95], [8.62, 5.93, 4.72], [4.03, 2.75, 11.95], [3.76, 10.12, 11.06], [11.96, 6.49, 6.56], [9.28, 1.2, 12.46], [14.91, 4.67, 5.96], [2.96, 5.37, 3.52], [6.32, 0.64, 9.98], [11.81, 7.75, 2.87], [0.74, 11.89, 1.96], [14.51, 12.94, 9.6], [6.18, 12.18, 7.94], [3.67, 13.69, 0.22], [1.01, 10.8, 14.8], [11.37, 11.6, 4.38], [10.21, 14.18, 1.02], [6.49, 12.25, 2.09], [12.84, 0.95, 11.41], [8.66, 6.12, 1.56], [9.68, 2.98, 1.05], [7.44, 7.91, 13.73], [2.6, 2.87, 0.42], [1.91, 14.25, 4.66], [3.21, 12.32, 11.73], [0.39, 8.17, 2.74], [8.26, 0.28, 6.76], [4.22, 0.37, 6.98], [7.03, 4.28, 10.76], [10.31, 3.35, 12.39], [5.24, 5.78, 0.21], [0.94, 3.89, 9.91], [6.03, 3.68, 0.86], [3.7, 6.46, 10.49], [14.84, 10.73, 5.45], [12.47, 3.72, 9.14], [11.31, 2.82, 5.59], [4.55, 9.89, 14.6], [11.83, 4.06, 3.51], [5.67, 9.71, 4.35], [5.19, 0.86, 3.54], [4.38, 3.68, 8.13]], "Te": [[13.03, 5.88, 1.39], [8.29, 5.71, 7.26], [9.28, 14.78, 3.36], [3.56, 11.99, 7.53], [7.66, 10.9, 5.35], [11.7, 1.19, 9.22], [12.67, 1.45, 0.25], [13.31, 14.42, 3.56], [12.99, 6.71, 9.93], [12.36, 10.45, 8.06], [3.27, 9.31, 8.11], [0.8, 13.65, 7.23], [3.0, 6.79, 12.9], [1.51, 3.02, 13.0], [1.7, 0.85, 1.61], [9.54, 10.19, 3.36], [0.95, 1.59, 8.63], [10.45, 8.99, 14.52], [6.41, 7.68, 7.88], [3.95, 12.28, 2.34], [9.7, 13.17, 10.11], [10.69, 8.3, 9.55], [14.9, 8.35, 8.91], [2.49, 7.13, 1.71], [11.66, 6.53, 13.93], [6.32, 10.24, 10.83], [5.43, 5.57, 4.08], [1.05, 2.4, 5.45], [13.75, 3.77, 14.04], [8.21, 11.93, 14.13], [0.32, 7.43, 12.86], [14.33, 14.29, 14.39], [0.34, 0.01, 10.96], [9.64, 11.39, 8.03], [13.22, 14.56, 6.2], [12.45, 10.79, 0.28], [9.74, 10.99, 11.97], [0.23, 9.72, 11.38], [12.29, 12.71, 13.15], [14.52, 2.1, 2.97]]}}, "density": {"method": "The volume that VASP's r²SCAN+rVV10 gave after the learned potential's quench.", "known_error": "It was about 4% under the measured density in 32 chalcogenide glasses and films.", "g_per_cm3": 4.91}, "thermal_conductivity": {"method": "Calculated by the harmonic theory of Allen and Feldman, in r²SCAN+rVV10 without spin, by our plane-wave PAW DFT code. That relaxed the cell's atoms again at its volume, to 0.003 eV/Å, and found its force constants by perturbation theory, at 300 eV and Γ. They were interpolated to 4×4×4 wavevectors, with the long-ranged forces of the Born charges. A mode's diffusivity sums its couplings to the others by the heat flux, and we gave that sum's delta function a Gaussian's standard deviation of 0.31 meV, which is four spacings of the lower half of the modes. The modes have Bose–Einstein statistics, and the structure is frozen at every temperature. Anharmonicity, the long free paths of sound waves, any electrons' heat and a film's interfaces are left out.", "known_error": "It usually reads low, and it failed its check on changes. For about 35 chalcogenide glasses and films at room temperature, it gave a median of about 0.75 of the measured value, and 0.6 to 1.15 for eight in ten. Most bulk selenides read about 0.7, as did Ge₂Sb₂Te₅, the best-measured film, while one laboratory's films and two Te-rich glasses mostly read high. It followed the changes among bulk Ge–Ga–Se glasses, but among like tellurides it did worse than assuming none. Other temperatures are unchecked, and many such glasses soften or crystallise below 600 K.", "cautions": ["Some of these results are doubtful; see the notes after them."], "at_300_k_w_per_m_k": 0.13, "along_x_y_and_z_at_300_k_w_per_m_k": [0.132, 0.116, 0.143], "by_temperature_w_per_m_k": {"100 K": 0.122, "150 K": 0.127, "200 K": 0.129, "250 K": 0.13, "300 K": 0.13, "400 K": 0.131, "500 K": 0.131, "600 K": 0.131}, "notes_on_the_results": {"cautions": ["In this cell, some interpolated modes away from Γ are imaginary, and are left out."]}}, "dielectric_response": {"method": "Perturbation theory in r²SCAN+rVV10 by our DFT code, on one shifted k-point, with the ions' part from the harmonic modes at Γ. One soft mode can dominate that part in a cell.", "known_error": "These weren't checked against measurements, and defect levels in a quenched cell's gap can inflate them. In 99 chalcogenide cells the electronic constant was a median 6% above that of a method in VASP, and the static one 9%. In this cell, the program warned that the k-points may be too few for this response.", "electronic_dielectric_constant": 11.6, "static_dielectric_constant": 20.0, "mean_born_charges_e": {"As": 1.93, "Ge": 2.58, "Se": -1.15, "Te": 0.36}}, "run_times": ["r²SCAN+rVV10 relaxation, perturbation theory with a field and Allen–Feldman sums in our DFT code (101 atoms): 3,246 s on 16 vCPUs (AMD EPYC)."]}